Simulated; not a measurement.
{"formula": "BaHf2F11", "space_group": "Ibam", "property": "lattice thermal conductivity", "of": {"temperature_K": 300}, "method": {"name": "harmonic phonons by finite displacements in r²SCAN", "program": "Our DFT code for the forces and phonopy 4.13 for the interpolation, with our own scripts for the force constants and sums", "known_error": "In our tests of r²SCAN, 11 of 136 crystals with a measured structure had an imaginary mode, and in 7 crystals whose lowest mode was at 20i to 73i cm⁻¹, VASP's lay within 9 cm⁻¹ of it."}, "notes": ["The electrons are smeared by 0.15 eV, which weakens any anomaly that comes from the Fermi surface.", "The k-points can move a metal's low modes far: in our tests a denser mesh raised one by half in one metal, and made a large imaginary one real in another.", "The spectrum is that of this magnetic state, and weak moments that the real metal lacks could hide an instability.", "Wavevectors q are in the reciprocal axes of the conventional cell.", "The values leave out spin–orbit coupling.", "The remaining notes are on the crystal's structure and ground state.", "r²SCAN can give a metal moments that are too large, or that the real one lacks, and can choose the wrong order."], "caution": "Some of these results are doubtful; see the notes after them.", "structure": {"cell": {"a": 7.806, "b": 10.411, "c": 12.194}, "sites": [["Ba", "4a", 0, 0, 0.25], ["Hf", "8j", 0.1269, 0.3214, 0], ["F", "4d", 0.5, 0, 0], ["F", "8j", 0.1351, 0.718, 0], ["F", "16k", 0.1002, 0.1945, 0.1234], ["F", "16k", 0.2471, 0.0813, 0.3833]], "relaxed_in": "r²SCAN", "starting_structure": "a calculated one from the Alexandria database"}, "values": {"conductivity_W_per_m_K": null}, "ground_state": {"method": "r²SCAN", "program": "our DFT code", "energy_above_hull_meV_per_atom": 106, "magnetic_order": "ferromagnetic", "kind_of_order_is_decided_in_this_method": false}, "notes_on_the_results": {"notes": ["No conductivity was calculated, since the Boltzmann equation needs every phonon to be real.", "There are imaginary modes at 5 of the 5 wavevectors that were calculated. The lowest calculated mode is 58i cm⁻¹ at the zone-boundary point q = (0, 0, 1). It has 93% of its kinetic energy on F. F moves furthest. So in r²SCAN the crystal would distort at 0 K, but that functional can invent such a mode in a magnetic metal. In our test it gave a stable ferromagnet (hcp Co) a mode of about 250i cm⁻¹ in two codes, where PBEsol has a real one at 266 cm⁻¹.", "The remaining notes are on the crystal's structure and ground state.", "The magnetic order is undecided, since a rougher run with opposed spins, which are slight within the atomic spheres, ended near or below parallel spins and wasn't followed up.", "The ground state's Fermi level lies about 0.1 eV below a gap of about 7.5 eV, with 2 holes between them for every 28 atoms. The crystal's carriers and moments are those of holes in its anions' p bands. A functional without exact exchange spreads such holes too far, and so can a hybrid on the same symmetric structure. A real crystal would probably trap them, on single anions or in bonds between two, and not be a magnetic metal."]}, "run_times": {"this_property": ["Our DFT code, r²SCAN single point, 216 runs (spin-polarised): from 78 s (28 atoms, 128 k-points) to 20 min (56 atoms, 128 k-points) on 16 vCPUs (Intel Xeon), summing to 26 h.", "phonopy, phonon spectrum and thermal properties from given force constants (28 atoms): 2 s on 4 vCPUs (AMD EPYC).", "phonopy, phonon density of states from given force constants (28 atoms): 2 s on 4 vCPUs (AMD EPYC).", "Together these used 415 vCPU-hours."]}}